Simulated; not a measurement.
{"formula": "Au2In2Bi", "space_group": "Cmc2_1", "property": "electric field gradients and quadrupole couplings", "method": {"name": "r²SCAN", "program": "dft", "known_error": "These runs use's own PAW data, which differ from the ground state's."}, "notes": ["Spin–orbit coupling is left out, which can move the gradients at and beside Au, In and Bi. In our tests it moved some heavy elements' by next to nothing, and Bi's in Bi₂Se₃ by over half."], "caution": "Some of these results are doubtful; see the notes after them.", "values": {"sites": {"Au1": {"Vzz_1e21_V_per_m2": 8.29, "asymmetry": 0.07, "isotope": "197Au", "quadrupole_coupling_size_MHz": 110, "highest_NQR_line_MHz": 54.9}, "Au2": {"Vzz_1e21_V_per_m2": 6.5, "asymmetry": 0.68, "isotope": "197Au", "quadrupole_coupling_size_MHz": 86.0, "highest_NQR_line_MHz": 46.2}, "In1": {"Vzz_1e21_V_per_m2": 4.62, "asymmetry": 0.14, "isotope": "115In", "quadrupole_coupling_size_MHz": 86.2, "highest_NQR_line_MHz": 14.3}, "In2": {"Vzz_1e21_V_per_m2": -7.4, "asymmetry": 0.91, "isotope": "115In", "quadrupole_coupling_size_MHz": 138, "highest_NQR_line_MHz": 21.4}, "Bi": {"Vzz_1e21_V_per_m2": 16.7, "asymmetry": 0.53, "Vzz_axis": "at 48° to its shortest bond (to Au)", "isotope": "209Bi", "quadrupole_coupling_size_MHz": 171, "highest_NQR_line_MHz": 27.8}}}, "structure": {"cell": {"a": 4.224, "b": 19.203, "c": 5.844}, "sites": [["Au", "4a", 0, 0.1506, 0], ["Au", "4a", 0, 0.329, 0.1572], ["In", "4a", 0, 0.2737, 0.7093], ["In", "4a", 0, 0.4542, 0.453], ["Bi", "4a", 0, 0.0869, 0.4444]], "relaxed_in": "r²SCAN", "starting_structure": "a calculated one from the Alexandria database"}, "ground_state": {"method": "r²SCAN", "program": "dft", "energy_above_hull_meV_per_atom": 87, "magnetic_order": "none"}, "notes_on_the_results": {"notes": ["The gradients are for atoms at rest. Vzz is the tensor's principal value of largest size. A coupling is the size of eQVzz/h, for the isotope's tabulated quadrupole moment Q (Stone, IAEA, INDC(NDS)-0833, 2021, and for Bi arXiv:2503.19488). A site's number counts its element's sites in the structure's order.", "By Löwdin's projections in the DFT code, Bi's p orbital along the axis of Vzz holds 1.00 electrons, and the two across it 1.03 each on average. These counts move charge from anions to cations, so they compare only between sites with like neighbours, and to about 0.03 electron. In our tests an imbalance of under 0.2 electron followed the gradient poorly.", "The gradient at Au1 and Au2 is less sure than the known error says. Those of linear gold(I) were 11 to 38% too small, and those of square-planar gold(III) up to 1.9 mm/s off, most of all where the measured one is near zero.", "At Au1, Au2, In1 and In2, a coarser mesh of k-points may change the gradient by up to a quarter, or by 0.04 × 10²¹ V/m² where it is small.", "Where the asymmetry is near 1, Vzz's sign and axis say little."]}, "run_times": {"this_property": ["r²SCAN single point with electric field gradients (10 atoms, 1,800 k-points): 1.9 min on 16 vCPUs (Intel Xeon).", "r²SCAN single point with electric field gradients on a coarser k-mesh as a check (10 atoms, 900 k-points): 62 s on 4 vCPUs (Intel Xeon).", "r²SCAN single point (10 atoms, 400 k-points): 82 s on 4 vCPUs (AMD EPYC).", "Together these used 39 vCPU-minutes."]}}